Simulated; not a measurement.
{"formula": "Rb2LiSb", "space_group": "Cmcm", "property": "effective masses", "method": {"name": "r²SCAN+rVV10 without spin–orbit coupling or phonons, as the bare bands' conductivity masses, averaged over each edge's carriers at 300 K", "program": "The DFT code and BoltzTraP2 26.3.1", "known_error": "We have no test on bands as narrow as its holes', whose masses depend strongly on the functional, and whose real carriers often hop as small polarons, while in our tests the electrons' masses of 12 semiconductors were 8% off HSE06's."}, "notes": ["A carrier's mass is the harmonic mean over directions.", "The distance to the next band is the least at one k-point, among the states within 0.1 eV of the edge.", "Spin–orbit coupling on its heavy atoms can change the masses markedly.", "Coordinates of k are in the reciprocal axes of the conventional cell.", "The remaining notes are on the crystal's structure and ground state.", "The gap in r²SCAN+rVV10 is typically 20 to 30% too narrow, by our tests."], "structure": {"cell": {"a": 10.976, "b": 8.736, "c": 6.449}, "sites": [["Rb", "8g", 0.1672, 0.366, 0.25], ["Li", "4a", 0, 0, 0], ["Sb", "4c", 0, 0.7555, 0.25]], "relaxed_in": "r²SCAN+rVV10", "starting_structure": "a calculated one, made by putting other elements into a structure from the Materials Project or the Crystallography Open Database and relaxing it with the learned potential PET-OMat"}, "values": {"electron_mass_mₑ": 0.2, "electron_masses_by_direction_mₑ": {"along a": 0.19, "along c": 0.2, "along b": 0.22}, "electron_density_of_states_mass_mₑ": 0.2, "effective_density_of_conduction_states_at_300_K_per_cm3": 2.2e+18, "conduction_bottom_at": "Γ", "distance_to_the_next_conduction_band_eV": 0.44, "hole_mass_mₑ": 3.5, "hole_masses_by_direction_mₑ": {"along a": 2.8, "along c": 2.8, "along b": 6.5}, "hole_density_of_states_mass_mₑ": 9.9, "effective_density_of_valence_states_at_300_K_per_cm3": 7.8e+20, "valence_top_at": "zone-boundary point k = (1, 0, 0)", "distance_to_the_next_valence_band_eV": 0.0}, "ground_state": {"method": "r²SCAN+rVV10", "program": "dft", "energy_above_hull_meV_per_atom": 1, "magnetic_order": "none"}, "run_times": {"this_property": ["r²SCAN+rVV10 single point with band energies (8 atoms, 36 k-points, bands at 39 k-points): 11 s on 4 vCPUs (Intel Xeon).", "r²SCAN+rVV10 single point with band energies, 5 runs (8 atoms, 36 k-points): from 8 s (bands at 191 k-points) to 13 s (bands at 320 k-points) on 16 vCPUs (AMD EPYC), summing to 53 s.", "BoltzTraP2, band interpolation and Boltzmann transport (8 atoms, 6 bands, 686 irreducible k-points): 13 s on 4 vCPUs (Intel Xeon).", "Together these used 16 vCPU-minutes."]}}